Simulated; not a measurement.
{"formula": "LaCuOTe", "space_group": "P4/nmm", "property": "relaxed structure and ground state", "method": {"name": "vdW-DF-cx", "program": "VASP 6.6.1", "in_general": "The crystal is relaxed with density functional theory in VASP, a plane-wave PAW code, using vdW-DF-cx, a nonlocal van der Waals functional, with spin. DFT starts from a learned potential's guess (PET-MAD or PET-OMat) where that lies near the starting structure, and from the starting structure too where the guess goes far. A few collinear magnetic orders are tried wherever a moment survives, and the relaxation keeps the starting symmetry unless such an order lowers it. All this is at 0 K, for perfectly ordered crystals, without zero-point energy, spin–orbit coupling or a Hubbard U. VASP gives the energies, forces and stresses, and our own optimiser moves the atoms and the cell, with the stress corrected for the finite cutoff.", "caveats": ["Spin–orbit coupling, which is left out, may narrow this gap. In our tests on 257 tellurides, pooled over methods from PBE and r²SCAN to hybrids and G₀W₀, it took 0.2 eV off the gap in the median, and up to 0.6."]}, "values": {"volume_Å3_per_atom": 19.73, "density_g_per_cm3": 7.28, "formation_energy_eV_per_atom": -1.946, "band_gap_eV": 1.13, "least_direct_gap_eV": 1.13, "magnetic_order": "none"}, "structure": {"origin_choice": 2, "cell": {"a": 4.15, "c": 9.165}, "sites": [["La", "2c", 0.25, 0.25, 0.3713], ["Cu", "2a", 0.75, 0.25, 0], ["O", "2b", 0.75, 0.25, 0.5], ["Te", "2c", 0.25, 0.25, 0.8222]], "relaxed_in": "vdW-DF-cx", "starting_structure": "a calculated one from the Materials Project", "before_relaxation": {"space_group": "P4/nmm", "origin_choice": 2, "cell": {"a": 4.183, "c": 9.385}, "sites": [["La", "2c", 0.25, 0.25, 0.3737], ["Cu", "2a", 0.75, 0.25, 0], ["O", "2b", 0.75, 0.25, 0.5], ["Te", "2c", 0.25, 0.25, 0.8244]]}}, "notes_on_the_results": {"notes": ["Relaxed LaCuOTe: space group P4/nmm, 8 atoms in the primitive cell, 19.73 Å³ per atom, 7.28 g/cm³", "Neighbours: La has 4 O at 2.39 Å and 4 Te at 3.43 Å [LaO₄Te₄ square antiprism; 1 more Te at 4.13 Å]. Cu has 4 Te at 2.64 Å and 4 Cu at 2.93 Å [CuTe₄ tetrahedron, angles 104 to 112°]. O has 4 La at 2.39 Å. Te has 4 Cu at 2.64 Å and 4 La at 3.43 Å. The shortest La–La distance is 3.77 Å and La–Cu 3.99 Å.", "Formation energy: −1.946 eV per atom, from double hcp La (space group P6_3/mmc), fcc Cu (space group Fm-3m), O₂ molecules and trigonal Te (space group P3_121).", "Magnetism: no moments survive from a start with parallel spins.", "Band gap (vdW-DF-cx): 1.13 eV, direct, at Γ. Spin–orbit coupling, which is left out, may narrow this gap. In our tests on 257 tellurides, pooled over methods from PBE and r²SCAN to hybrids and G₀W₀, it took 0.2 eV off the gap in the median, and up to 0.6."]}, "run_times": {"this_calculation": ["VASP, vdW-DF-cx single point, 2 runs (8 atoms): 66 s (32 k-points, spin-polarised, light settings) and 85 s (128 k-points) on 16 vCPUs (AMD EPYC).", "The learned potential PET-OMat, finite-difference Hessian to precondition DFT's relaxation (8 atoms): 7 s on 4 vCPUs (AMD EPYC).", "VASP, vdW-DF-cx relaxation (8 atoms, 32 k-points, 3 steps): 2.8 min on 16 vCPUs (AMD EPYC).", "VASP, vdW-DF-cx single point with band energies (8 atoms, 64 k-points, bands at 61 k-points): 98 s on 16 vCPUs (AMD EPYC).", "Together these used 1.9 vCPU-hours."]}}